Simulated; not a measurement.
{"material": "amorphous SiO₂/largely crystalline HfO₂ with an oxide layer of 50% Al and 50% W", "family": "dipole layers between amorphous silica and largely crystalline hafnia", "design": {"dopant": "Al", "codopant": "W", "share": 50}, "added_cations_1e14_per_cm2": {"Al": 3.63, "W": 3.63}, "method": "Learned potentials made this structure. NEP89 quenched the two films, and PET-MAD relaxed them, and then, with every mass set to 25 u, melted the middle of the stack at 5000 K, held it at 3200 K for 4.5 ps, cooled it to 1400 K in 9 ps and then to 100 K, and relaxed it. r²SCAN at 500 eV (PAW, Γ point, dipole correction) then relaxed it for up to 12 steps, towards 0.12 eV/Å. Atoms tagged 0 stayed where the potentials put them, and those tagged 2 moved as one body. The undoped stacks' and crystalline oxides' values were calculated beforehand in the DFT code, with the same PAW files. A threshold shift is the vacuum step of a blank, which is the same stack with a layer of HfO₂, less this stack's.", "check_against_measurements": "This method missed its check: for six elements, differences between mean shifts were 0.32 V off, where 0.25 was allowed and predicting no change gives 0.44. That supports a large change's direction, and not its size. The other quantities are unchecked. Measured with Al alone, in other stacks: +40 mV for each 10¹⁴/cm² (Suarez-Segovia et al., IEEE Electron Device Letters), and +0.12 V for 0.56 nm of its oxide (Zheng et al., IEEE Transactions on Electron Devices, 2022). No measured shift was compared for W.", "limits": "There is no silicon channel, gate metal or fixed charge, and the layer was put at the interface by hand. The potentials have no explicit long-range electrostatics. PET-MAD's energies favour large dipoles more than r²SCAN's do, so it probably exaggerates differences between layers. The slab's free faces can set its gap. The melt's height is fixed by an assumed volume for each oxide, which the added thickness mostly repeats.", "note": "This is one small glass. Its step scatters from glass to glass by 0.6 to 1.2 V, depending on the layer, so only the mean of many is a prediction. A state's shares are as the DFT code divides it among the atoms, and another division would give other shares.", "zero_of_the_shifts": "The blank only adds HfO₂ to HfO₂, which should shift nothing, yet its vacuum step lies 0.26 ± 0.05 V from that of the stack with no layer, for an unknown cause. So the zero of these shifts is unsure by about that much, and those from the blank were mostly more negative than the measured ones.", "threshold_shift_of_all_cells_V": {"mean": 0.095, "standard_error": 0.073, "cells": 124, "mean_from_the_stack_with_no_layer": 0.362}, "r2SCAN": {"vacuum_step_hafnia_less_silica_eV": -0.222, "slab_gap_eV": 3.6, "highest_filled_state_shares": {"O": 0.95, "Si": 0.0, "Hf": 0.05, "Al": 0.0, "W": 0.0}, "lowest_empty_state_shares": {"O": 0.4, "Si": 0.0, "Hf": 0.04, "Al": 0.02, "W": 0.55}, "threshold_shift_V": -0.552, "largest_force_left_eV_per_angstrom": 0.084, "dopants": {"Al": {"effective_coordination_number": 4.13, "oxygen_bond_angstrom": 1.789, "share_of_its_oxygens_on_Si": 0.0, "share_of_its_oxygens_on_Hf": 0.67}, "W": {"effective_coordination_number": 4.41, "oxygen_bond_angstrom": 1.837, "share_of_its_oxygens_on_Si": 0.0, "share_of_its_oxygens_on_Hf": 0.68}}, "Si_O_Si_bridges": 48, "oxygens_on_one_Si": 0, "O_O_bonds": 0}, "structure_from_the_learned_potentials": {"cell_angstrom": [10.5, 10.5, 30.0], "elements": "O O O O O O Si O O O O Si O Si O O O O O O Si Si O O O Si O O Si Si O O Si O O O Si Si O O O Si O Si O Si O O O O O Si Si Si O O Si Si O Si O Si O Si O O O Si O O O Si O O O Hf O O O Hf Hf Hf O O O Hf Hf O O O O O O O O O O O Hf O O Hf O Hf O Hf O O Hf Hf O O Hf O O Hf Hf Hf O O O O O Hf Hf Hf O O O O O O Hf O O O Hf Hf O O Hf Hf O O Al O O O Al W O O W O O O O W O O O W Al O O Al O O O O", "tags": "10001101011011010100010001101011110100110100101110011000110110110010001012112222121121221212222111111221211221212112211222212111121221121112221211111111111111111111111111", "positions_angstrom": [[0.078, 5.614, 12.739], [0.661, 9.747, 8.342], [6.392, 0.08, 6.078], [7.056, 6.276, 7.967], [9.242, 1.14, 11.932], [6.566, 4.425, 9.803], [3.548, 4.322, 8.589], [1.204, 0.371, 12.699], [1.014, 5.761, 5.72], [1.685, 9.207, 10.717], [5.968, 8.129, 12.858], [2.032, 4.522, 6.018], [4.028, 6.849, 11.78], [6.556, 9.421, 10.113], [0.21, 8.219, 6.224], [8.611, 2.128, 9.63], [8.786, 9.761, 7.067], [3.584, 5.371, 9.791], [6.623, 9.384, 8.492], [3.448, 2.837, 9.237], [7.683, 5.137, 8.898], [4.546, 8.349, 11.988], [4.848, 4.446, 7.62], [6.923, 8.059, 6.142], [3.56, 4.6, 5.367], [10.288, 6.096, 9.678], [4.949, 4.284, 11.812], [0.083, 6.417, 8.131], [1.537, 10.319, 9.572], [8.781, 2.547, 8.092], [7.465, 8.209, 10.777], [2.469, 4.771, 12.157], [1.781, 9.393, 12.324], [3.354, 9.2, 12.67], [0.452, 0.403, 5.964], [0.574, 2.974, 12.174], [10.4, 6.648, 6.521], [6.131, 1.59, 6.645], [0.646, 4.845, 10.266], [8.762, 7.446, 12.969], [1.228, 3.154, 5.57], [0.924, 4.509, 11.844], [7.602, 1.926, 7.204], [0.953, 1.858, 6.53], [10.445, 7.32, 10.739], [5.069, 4.354, 6.013], [8.735, 5.761, 9.924], [5.044, 9.094, 10.632], [7.258, 2.92, 11.778], [2.431, 1.623, 7.14], [10.278, 2.245, 7.585], [0.342, 1.417, 11.784], [7.98, 1.637, 11.036], [3.51, 1.493, 8.332], [5.62, 2.829, 5.693], [5.017, 1.381, 7.798], [7.298, 7.354, 12.159], [6.505, 4.329, 11.426], [8.871, 6.285, 6.034], [3.772, 5.31, 11.402], [0.817, 1.123, 10.246], [7.275, 6.494, 6.376], [7.034, 5.759, 12.037], [10.296, 7.181, 12.342], [2.263, 4.556, 7.63], [8.531, 4.134, 7.96], [7.004, 0.375, 10.714], [10.399, 9.663, 6.897], [6.222, 5.468, 5.621], [3.064, 0.186, 9.141], [0.821, 8.246, 13.006], [7.186, 9.444, 6.957], [5.564, 9.584, 20.267], [4.093, 10.266, 24.621], [4.108, 1.559, 21.024], [8.896, 6.614, 15.468], [9.33, 2.619, 22.62], [7.59, 7.826, 24.576], [7.595, 10.268, 24.624], [5.841, 3.867, 24.204], [5.92, 7.499, 20.403], [7.592, 1.208, 23.099], [7.382, 3.452, 20.152], [0.714, 0.244, 18.399], [4.091, 2.573, 24.571], [2.233, 8.161, 20.569], [4.096, 6.453, 23.098], [9.342, 0.089, 22.81], [3.643, 3.893, 17.621], [4.09, 5.016, 24.629], [4.918, 5.077, 14.696], [2.336, 2.613, 22.618], [0.596, 5.013, 24.633], [9.338, 7.867, 22.618], [5.844, 0.09, 22.806], [7.943, 6.516, 17.211], [6.384, 4.296, 17.067], [4.056, 2.161, 15.668], [2.188, 2.452, 20.406], [7.683, 6.613, 20.898], [0.406, 9.069, 20.699], [5.845, 9.118, 24.196], [5.838, 2.616, 22.616], [8.043, 8.576, 17.8], [7.591, 5.018, 24.633], [9.598, 7.366, 20.308], [1.771, 8.471, 16.437], [0.586, 2.571, 24.574], [9.34, 3.868, 24.208], [0.395, 9.993, 16.627], [5.844, 5.337, 22.814], [5.675, 5.329, 19.539], [7.592, 6.456, 23.104], [4.008, 6.882, 20.84], [0.041, 6.06, 16.343], [2.346, 9.115, 24.196], [0.596, 6.45, 23.101], [10.026, 0.057, 19.841], [6.372, 7.856, 18.593], [2.352, 7.862, 22.612], [7.585, 2.575, 24.576], [4.1, 7.824, 24.569], [9.344, 5.341, 22.821], [3.626, 5.605, 18.83], [4.092, 1.204, 23.096], [0.195, 4.331, 17.819], [0.577, 1.294, 21.016], [3.538, 4.053, 20.275], [1.767, 5.533, 17.983], [0.601, 7.821, 24.568], [8.471, 9.152, 19.776], [2.344, 5.335, 22.811], [9.343, 9.12, 24.201], [6.682, 7.242, 15.114], [8.784, 3.658, 17.519], [0.594, 10.262, 24.627], [5.454, 3.195, 20.488], [7.641, 4.904, 18.865], [0.857, 3.365, 19.355], [2.34, 0.087, 22.808], [0.591, 1.203, 23.101], [2.342, 3.867, 24.204], [2.619, 7.518, 18.757], [5.845, 7.866, 22.612], [3.277, 9.531, 16.32], [9.893, 0.474, 15.083], [4.259, 9.931, 17.794], [2.976, 9.977, 20.216], [7.719, 3.545, 16.146], [8.169, 0.247, 15.578], [7.845, 4.893, 15.038], [7.544, 1.929, 15.566], [4.475, 0.206, 19.395], [10.237, 8.006, 18.291], [4.628, 6.353, 17.097], [7.288, 10.033, 14.155], [4.391, 9.047, 15.136], [5.846, 5.749, 15.942], [1.257, 3.101, 16.482], [9.189, 8.607, 15.859], [2.18, 0.459, 16.246], [2.896, 2.401, 16.903], [6.061, 8.916, 14.928], [8.871, 0.063, 17.433], [0.805, 6.616, 21.001], [1.176, 7.154, 17.499], [2.994, 1.602, 18.66], [5.601, 1.693, 19.127], [9.501, 5.577, 19.22], [6.815, 9.602, 16.483]]}, "structure_after_r2SCAN": {"cell_angstrom": [10.5, 10.5, 30.0], "elements": "O O O O O O Si O O O O Si O Si O O O O O O Si Si O O O Si O O Si Si O O Si O O O Si Si O O O Si O Si O Si O O O O O Si Si Si O O Si Si O Si O Si O Si O O O Si O O O Si O O O Hf O O O Hf Hf Hf O O O Hf Hf O O O O O O O O O O O Hf O O Hf O Hf O Hf O O Hf Hf O O Hf O O Hf Hf Hf O O O O O Hf Hf Hf O O O O O O Hf O O O Hf Hf O O Hf Hf O O Al O O O Al W O O W O O O O W O O O W Al O O Al O O O O", "tags": "10001101011011010100010001101011110100110100101110011000110110110010001012112222121121221212222111111221211221212112211222212111121221121112221211111111111111111111111111", "positions_angstrom": [[0.141, 5.588, 12.735], [0.661, 9.747, 8.342], [6.392, 0.08, 6.078], [7.056, 6.276, 7.967], [9.291, 1.112, 11.937], [6.582, 4.408, 9.801], [3.548, 4.322, 8.589], [1.28, 0.338, 12.681], [1.014, 5.761, 5.72], [1.765, 9.183, 10.718], [6.099, 8.044, 12.873], [2.032, 4.522, 6.018], [4.106, 6.815, 11.821], [6.593, 9.37, 10.12], [0.21, 8.219, 6.224], [8.632, 2.104, 9.624], [8.786, 9.761, 7.067], [3.611, 5.376, 9.788], [6.623, 9.384, 8.492], [3.448, 2.837, 9.237], [7.683, 5.137, 8.898], [4.646, 8.307, 12.068], [4.848, 4.446, 7.62], [6.923, 8.059, 6.142], [3.56, 4.6, 5.367], [10.318, 6.047, 9.67], [4.982, 4.25, 11.798], [0.083, 6.417, 8.131], [1.552, 10.292, 9.579], [8.781, 2.547, 8.092], [7.493, 8.124, 10.711], [2.508, 4.746, 12.128], [1.874, 9.362, 12.328], [3.433, 9.158, 12.731], [0.452, 0.403, 5.964], [0.621, 2.936, 12.189], [10.4, 6.648, 6.521], [6.131, 1.59, 6.645], [0.645, 4.773, 10.256], [8.86, 7.43, 12.849], [1.228, 3.154, 5.57], [0.964, 4.466, 11.837], [7.602, 1.926, 7.204], [0.953, 1.858, 6.53], [10.558, 7.272, 10.701], [5.069, 4.354, 6.013], [8.757, 5.754, 9.912], [5.1, 9.063, 10.695], [7.285, 2.865, 11.76], [2.431, 1.623, 7.14], [10.278, 2.245, 7.585], [0.391, 1.38, 11.793], [8.027, 1.59, 11.034], [3.51, 1.493, 8.332], [5.62, 2.829, 5.693], [5.017, 1.381, 7.798], [7.39, 7.285, 12.118], [6.542, 4.279, 11.427], [8.871, 6.285, 6.034], [3.82, 5.295, 11.4], [0.831, 1.093, 10.245], [7.275, 6.494, 6.376], [7.116, 5.686, 12.038], [10.382, 7.156, 12.302], [2.263, 4.556, 7.63], [8.531, 4.134, 7.96], [7.078, 0.309, 10.718], [10.399, 9.663, 6.897], [6.222, 5.468, 5.621], [3.064, 0.186, 9.141], [0.923, 8.193, 12.979], [7.186, 9.444, 6.957], [6.089, 9.356, 20.324], [4.634, 10.042, 24.712], [4.64, 1.314, 21.098], [9.351, 6.328, 15.54], [9.871, 2.396, 22.711], [8.131, 7.602, 24.667], [8.136, 10.045, 24.715], [6.382, 3.643, 24.295], [6.446, 7.288, 20.51], [8.133, 0.985, 23.19], [7.91, 3.165, 20.176], [1.063, 0.073, 18.515], [4.632, 2.349, 24.662], [2.772, 7.896, 20.652], [4.637, 6.23, 23.189], [9.884, -0.134, 22.901], [4.112, 3.615, 17.688], [4.631, 4.793, 24.72], [5.335, 4.72, 14.74], [2.877, 2.389, 22.71], [1.137, 4.789, 24.724], [9.879, 7.643, 22.709], [6.386, -0.134, 22.898], [8.389, 6.252, 17.242], [6.847, 3.999, 17.111], [4.478, 1.86, 15.733], [2.709, 2.22, 20.491], [8.2, 6.382, 21.006], [0.932, 8.795, 20.756], [6.386, 8.894, 24.287], [6.379, 2.393, 22.707], [8.498, 8.302, 17.866], [8.132, 4.794, 24.724], [10.108, 7.096, 20.382], [2.227, 8.219, 16.524], [1.127, 2.347, 24.665], [9.881, 3.644, 24.299], [0.824, 9.72, 16.771], [6.385, 5.114, 22.905], [6.183, 5.019, 19.604], [8.134, 6.233, 23.195], [4.549, 6.651, 20.927], [0.496, 5.8, 16.402], [2.887, 8.891, 24.287], [1.137, 6.227, 23.192], [10.502, -0.196, 20.035], [6.867, 7.548, 18.681], [2.893, 7.638, 22.703], [8.126, 2.351, 24.667], [4.641, 7.6, 24.66], [9.885, 5.117, 22.912], [4.134, 5.328, 18.868], [4.633, 0.98, 23.187], [0.692, 4.068, 17.894], [1.119, 1.056, 21.121], [4.054, 3.805, 20.341], [2.268, 5.268, 17.996], [1.142, 7.598, 24.659], [8.964, 8.882, 19.854], [2.885, 5.111, 22.902], [9.884, 8.896, 24.292], [7.054, 6.949, 15.088], [9.277, 3.416, 17.534], [1.135, 10.038, 24.718], [5.982, 2.958, 20.555], [8.119, 4.633, 18.893], [1.38, 3.139, 19.438], [2.882, -0.137, 22.898], [1.132, 0.979, 23.192], [2.883, 3.643, 24.295], [3.107, 7.232, 18.839], [6.386, 7.642, 22.703], [3.709, 9.291, 16.414], [10.357, 0.144, 15.144], [4.726, 9.681, 17.869], [3.48, 9.724, 20.298], [8.179, 3.248, 16.198], [8.62, -0.076, 15.604], [8.243, 4.624, 15.097], [8.021, 1.628, 15.617], [4.968, -0.031, 19.467], [10.719, 7.768, 18.319], [5.125, 6.057, 17.129], [7.687, 9.731, 14.203], [4.778, 8.838, 15.182], [6.302, 5.43, 15.938], [1.726, 2.854, 16.54], [9.601, 8.308, 15.883], [2.597, 0.202, 16.396], [3.344, 2.125, 16.984], [6.444, 8.641, 15.003], [9.275, -0.234, 17.442], [1.321, 6.363, 21.077], [1.653, 6.882, 17.556], [3.472, 1.339, 18.756], [6.082, 1.452, 19.17], [9.974, 5.342, 19.257], [7.249, 9.287, 16.526]]}, "run_times": ["melt and quench of 2 cells with the learned potential PET-MAD, 64 runs (170 atoms): 2,884 to 5,459 s each on 4 vCPUs (AMD EPYC).", "r²SCAN relaxation, 127 runs (170 atoms): 126 to 1,342 s each on 16 vCPUs (AMD EPYC, Intel Xeon).", "HSE06 single point, 4 runs (170 atoms): 478 to 1,537 s each on 16 vCPUs (AMD EPYC, Intel Xeon)."]}